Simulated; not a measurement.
{"formula": "AgCuAl2Se4", "space_group": "I-42m", "property": "point defect", "of": {"defect": "Ag vacancy"}, "method": {"name": "r²SCAN supercell at one k-point, searched from several starting structures in PBEsol, corrected for its size, and set against HSE06's band edges", "program": "VASP 6.6.1, with our DFT code for the band edges and the permittivity, and pydefect 0.10.1 for the correction", "known_error": "This sort of defect wasn't checked systematically, but donors' levels deeper than 0.1 eV were 0.4 eV from measured ones on average, and anion vacancies' 0.6 eV; formation energies were 0.5 eV off for Schottky and Frenkel pairs, nearly all in halides, and a like calculation of neutral oxygen vacancies was 0.8 eV off."}, "notes": ["Charges from +1 to −1 were calculated, in a supercell of 48 atoms whose images lie 10.6 Å apart. There, at one mean-value k-point, away from Γ, VASP relaxed six defect structures with PBEsol, and then, with r²SCAN, the best at each charge that the defect held. A relaxation stops, often at its first step in the second functional, once it is predicted to gain under 4 meV more in the first or 8 meV in the second, and that gain is counted. One that runs out of steps may have up to 50 meV left. The size correction (after Kumagai and Oba) uses a static permittivity of 8.3 to 8.9 by axis.", "The remaining notes are on the crystal's structure and ground state.", "r²SCAN puts Cu's and Ag's filled d levels too high, so such a compound's gap is typically 0.6 to 1.1 eV too narrow, and can close."], "caution": "Some of these results are doubtful; see the notes after them.", "values": {"host_band_gap_eV": 1.75, "stable_charges": [0, -1], "transition_levels": [{"charges": "0/-1", "above_valence_band_eV": 0.14, "below_conduction_band_eV": 1.6, "kind": "shallow acceptor"}], "formation_energy_with_fermi_level_at_valence_band_top_eV": {"0": 0.37, "-1": 0.51}, "formation_energy_with_fermi_level_in_mid_gap_eV": -0.36, "growth_for_these_energies": {"favours_the_defect": "most", "chemical_potentials_from_elements_at_0_K_eV": {"Ag": -0.44}, "in_equilibrium_with": ["the phases into which the crystal would decompose, in its place", "elemental Se", "solid AgAlSe₂ from the Materials Project", "solid CuAlSe₂ from the Materials Project", "solid CuAl₅Se₈ (structure by analogy)"]}, "opposite_growth": {"chemical_potentials_from_elements_at_0_K_eV": {"Ag": 0.0}, "in_equilibrium_with": ["the phases into which the crystal would decompose, in its place", "elemental Ag"], "adds_to_formation_energy_eV": 0.44}}, "structure": {"cell": {"a": 5.595, "c": 11.775}, "sites": [["Ag", "2a", 0, 0, 0], ["Cu", "2b", 0, 0, 0.5], ["Al", "4d", 0, 0.5, 0.25], ["Se", "8i", 0.2346, 0.2346, 0.368]], "relaxed_in": "r²SCAN", "starting_structure": "a calculated one from the Alexandria database"}, "ground_state": {"method": "r²SCAN", "program": "our DFT code", "energy_above_hull_meV_per_atom": 34, "magnetic_order": "none"}, "notes_on_the_results": {"notes": ["Aligned by the mean electrostatic potential, HSE06's valence-band top lies 0.59 eV below r²SCAN's, and its conduction-band bottom 0.07 eV above r²SCAN's, whose gap is 1.09 eV with the supercell's settings. Unless it is said below, a deep level stays put while those edges move, so its depth changes by that edge's shift.", "The level (0/−1) is shallow: no deeper state of its hole was found by a search that began in PBEsol, and a hydrogen-like model with a calculated band mass of 0.78 free-electron masses binds it by roughly 0.14 eV.", "At a charge of −1, its 4 nearest Se (at first 2.61 Å away) move about 0.2 Å inwards.", "These energies put the crystal 34 meV per atom above its competing phases of other formulas, so it is taken as level with them, which narrows the chemical potentials' range or fixes them.", "With the Fermi level less than 1.24 eV below the conduction-band bottom its energy is below zero, so it would form until it had pushed the Fermi level back."]}, "run_times": {"this_property": ["Our DFT code, r²SCAN single point (8 atoms, 75 k-points): 11 s on 4 vCPUs (Intel Xeon Platinum 8488C).", "Our DFT code, HSE06 single point (8 atoms, 75 k-points): 35 s on 16 vCPUs (Intel Xeon).", "Our DFT code, r²SCAN single point with band energies (8 atoms, 147 k-points, bands at 4 k-points): 12 s on 4 vCPUs (Intel Xeon).", "Our DFT code, r²SCAN DFPT Γ-point phonons, permittivity and Born charges with their ground state (8 atoms, 147 k-points, 8×8×8 k-mesh for the density and further k-points of its own for the field's response): 3.2 min on 4 vCPUs (Intel Xeon 6975P-C).", "pydefect, finite-size charge corrections, 5 runs: 2 to 4 s each on 4 vCPUs (Intel Xeon), summing to 14 s.", "Its runs, timed or not, include those on the perfect crystal, and any on an element, but not those behind its hull of competing phases."]}}